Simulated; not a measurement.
{"formula": "Mg6AgAl2", "space_group": "P-62m", "property": "optical response and colour of a metal", "method": {"name": "r²SCAN", "program": "dft", "known_error": "In our tests on 21 metals, its reflectance near 633 nm missed the measured one by 4 percentage points in the median, but by 19 to 28 in copper, TiN and AuAl₂, and in an earlier test by 38 in VN."}, "notes": ["The spectrum is that of independent particles, without local fields or spin–orbit coupling. The free electrons' damping isn't calculated, but taken as 0.1 eV. The transitions between bands are smeared by 0.1 eV, and their lifetimes, which would smooth peaks and dips, are left out.", "A reflectance is a flat surface's at normal incidence, and the colour is that of its mirror reflection in daylight. They and ε are means over polarisations. The film is free-standing and has that mean ε, and the sunlight is AM1.5G. The sphere is far smaller than the wavelength, and a value for a range is a mean over photon energy.", "The lowest plasmon is taken as the first energy at which ε₁ rises through zero with an ε₂ under 2, or under 5 if that zero is sharp. The strongest peak of energy loss can lie far higher. Over 8 eV ε₁ often grazes zero, so the plasmon can be many eV wide, and another zero could have counted. Its energy hasn't been tested against measurement."], "structure": {"cell": {"a": 8.04, "c": 3.224}, "sites": [["Mg", "3f", 0.3737, 0, 0], ["Mg", "3g", 0.7168, 0, 0.5], ["Ag", "1a", 0, 0, 0], ["Al", "2d", "1/3", "2/3", 0.5]], "relaxed_in": "r²SCAN", "starting_structure": "a calculated one from the Alexandria database"}, "values": {"unscreened_plasma_energy_of_free_electrons_eV": 5.71, "least_unscreened_plasma_energy_over_polarisations_eV": 5.19, "polarisation_of_plasmon_and_onset": "along c", "lowest_plasmon_eV": 11.5, "interband_onset_eV": null, "reflectance_percent": {"450 nm": 84, "550 nm": 82, "633 nm": 83, "650 nm": 83}, "permittivity_at_633_nm": {"ε1": -30, "ε2": 23}, "interband_ε2": {"0.5 eV": 139, "0.75 eV": 80, "1 eV": 43, "1.25 eV": 63, "1.5 eV": 49, "2 eV": 22, "3 eV": 6.0, "5 eV": 1.2}, "plasmonic_quality_−ε1/ε2_at_633_nm": 1.3, "colour_CIELAB": {"L*": 93, "a*": 0, "b*": -1, "C*": 1}, "sunlight_absorbed_by_an_opaque_piece_percent": 18, "daylight_through_a_10_nm_film_percent": 15, "width_of_hyperbolic_range_eV": 0.0, "absorption_of_a_small_sphere_in_water_um2_per_um3": {"400 to 700 nm": 6.5, "700 to 1350 nm": 1.7}, "mean_interband_ε2_from_800_to_2500_nm": 69}, "ground_state": {"method": "r²SCAN", "program": "dft", "energy_above_hull_meV_per_atom": 24, "magnetic_order": "none"}, "notes_on_the_results": {"notes": ["The free electrons' plasma energy is 5.71 eV (5.2 across c and 6.6 along c). The plasmon is given for light polarised along c, where the crystal conducts best. With the transitions between bands, the lowest plasmon lies at 11.50 eV, where that polarisation's ε₁ rises through zero and ε₂, with the free electrons' part, is 0.28.", "Up to 8 eV, the mean ε₂ of the transitions between bands has a local peak of 68 at 1.3 eV. For light polarised along c, the ε₂ of the transitions between bands is already over 1 at 0.3 eV, the lowest energy that is looked at, so no onset is given. A clear window, in which it stays under 1 just above the plasmon, is looked for only where the plasmon lies under 5 eV.", "At 633 nm, depending on the polarisation, it reflects 80% across c and 87% along c, a contrast of 7 points.", "The absorption of a small sphere of it in water has no strong, clear peak between 0.5 and 5 eV, but rises to 209 μm² per μm³ by 5 eV. The sphere's plasmon needs ε₁ near −3.5 and a small ε₂.", "From 0.99 eV to 1.31 eV, ε₁ is negative for one polarisation and positive for another. But to count as hyperbolic it has to be larger in size than ε₂ in both, and no such range is 0.05 eV wide. Within that stretch it comes nearest at 1.12 eV, where ε is 17 + 56i across c and −84 + 48i along c."]}, "run_times": {"this_property": ["r²SCAN single point with independent-particle optics (9 atoms, 504 k-points, 100 bands, k·p interpolation between the k-points): 95 s on 4 vCPUs (AMD EPYC)."]}}